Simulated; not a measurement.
{"formula": "ZrIrAs", "space_group": "F-43m", "property": "refractive index and optical absorption", "method": {"name": "r²SCAN by independent particles, moved to HSE06's gap, without excitons, local fields, phonons or spin–orbit coupling", "program": "dft", "known_error": "In our tests on 54 crystals with direct gaps over 1.2 eV, it missed the refractive index measured below the gap by 3% on average, while Abbe numbers were about a quarter too high, and absorption near the edge was often only half the measured."}, "notes": ["The onsets share the error of HSE06's gap. In our tests on nine compounds of Pd, Pt or Ir without moments, none an oxide, fluoride or chloride, HSE06 missed the measured gap by 0.3 eV on average, either way.", "The remaining notes are on the crystal's structure and ground state.", "With spin–orbit coupling a gap in r²SCAN is usually too narrow, so it needn't be nearer the real one than the gap without."], "caution": "Some of these results are doubtful; see the notes after them.", "structure": {"cell": {"a": 6.123}, "sites": [["Zr", "4a", 0, 0, 0], ["Ir", "4c", 0.25, 0.25, 0.25], ["As", "4b", 0.5, 0.5, 0.5]], "relaxed_in": "r²SCAN", "starting_structure": "a calculated one from the Materials Project"}, "values": {"refractive_index_at_long_wavelengths": 3.9, "electronic_permittivity": 15.2, "refractive_index_at_589_nm": 4.43, "abbe_number": null, "onset_of_direct_absorption_at_1_per_μm_eV": 1.11, "onset_above_band_gap_eV": 0.05, "onset_of_direct_absorption_at_10_per_μm_eV": 2.31, "direct_absorption_at_589_nm_per_μm": 7.9, "efficiency_of_an_ideal_solar_cell_0.5_μm_thick_by_direct_absorption_percent": 29.9}, "ground_state": {"method": "r²SCAN", "program": "dft", "energy_above_hull_meV_per_atom": 0, "magnetic_order": "none"}, "notes_on_the_results": {"notes": ["Every transition is moved up by 0.40 eV, which makes the least direct gap 1.06 eV, as in HSE06. That is also its band gap.", "The transition across r²SCAN's least direct gap, at Γ, is allowed: its Kane energy 2|p|²/m is 4.87 eV, as a mean over polarisations. That is summed over the 3 transitions within about 0.03 eV of the lowest.", "Up to 8 eV, the mean ε₂, smoothed, has 5 peaks, of which the lowest in energy and the most prominent are 18 at 3.1 eV, 24 at 4.0 eV, 20 at 5.0 eV and 19 at 5.7 eV.", "Light of 589 nm lies above the direct gap, so the index there is the real part of a complex one, which we haven't tested and which can change fast with the wavelength. The index rises by 0.5360 from 656 to 486 nm, for an Abbe number of 6.4, which doesn't count, since the crystal absorbs at or near those wavelengths.", "Sunlight (AM1.5G) offers 45.2 mA/cm² above the band gap of 1.06 eV, of which a film 500 nm thick on a mirror, with no reflection at its front, absorbs 42.3. With only the radiative loss of a perfect absorber with that gap, a film's efficiency would be 29.9%.", "Spin–orbit coupling, which is left out, narrows the least direct gap by 0.19 eV, and may move the onsets by as much. The absorption at 589 nm could then be much stronger.", "The remaining notes are on the crystal's structure and ground state.", "At its size, the gap in r²SCAN is typically 20 to 40% too narrow, by our tests, and can be under half the real one."]}, "run_times": {"this_property": ["HSE06 single point with band energies (3 atoms, 7×7×7 k-mesh, bands at 1 k-point): 8 s on 16 vCPUs (AMD EPYC).", "r²SCAN single point with independent-particle optics, 2 runs (3 atoms, 8×8×8 k-mesh): 6 s (1 k-point for the optics, 16 empty bands) and 15 s (23 empty bands) on 4 vCPUs (AMD EPYC).", "Together these used 3.5 vCPU-minutes."]}}